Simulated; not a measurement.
{"formula": "LaCu2SnSb", "space_group": "P4/nmm", "property": "Mössbauer parameters", "of": {"nucleus": "119Sn"}, "method": {"name": "r²SCAN", "program": "dft", "known_error": "In our tests its isomer shifts missed 27 measured ones by 0.12 mm/s on average, and its splittings were typically a quarter off, and too large for tin(II)."}, "notes": ["The parameters are for atoms at rest. Velocities are for the γ ray of 23.87 keV. The splitting has the sign of eQVzz, for the excited level's tabulated quadrupole moment Q of −132 mb (Stone, IAEA, INDC(NDS)-0833, 2021).", "The isomer shift is against CaSnO₃ or SnO₂, from the density at the nucleus by a straight line that is fitted to the measured shifts of 27 sites. How well it ranks similar crystals hasn't been tested.", "Spin–orbit coupling is left out, which can move the gradients at and beside Sn and Sb. In our tests it moved some heavy elements' by next to nothing, and Bi's in Bi₂Se₃ by over half.", "The remaining notes are on the crystal's structure and ground state.", "r²SCAN puts grey tin, the reference for Sn, about 0.1 eV per atom too far below white tin, the metal (against the real difference in Mehl et al., arXiv:2010.07168). So a metal's formation energy can be about 0.1 eV too high for each Sn atom, as our fit to measured intermetallics also finds, with a wide scatter. That changes its energy above the hull only where elemental Sn is a competing phase."], "structure": {"origin_choice": 2, "cell": {"a": 4.471, "c": 10.761}, "sites": [["La", "2c", 0.25, 0.25, 0.2449], ["Cu", "2a", 0.75, 0.25, 0], ["Cu", "2c", 0.25, 0.25, 0.6333], ["Sn", "2b", 0.75, 0.25, 0.5], ["Sb", "2c", 0.25, 0.25, 0.8684]], "relaxed_in": "r²SCAN", "starting_structure": "a calculated one from the Open Quantum Materials Database"}, "values": {"sites": {"Sn": {"isomer_shift_mm_per_s": 1.92, "quadrupole_splitting_mm_per_s": 1.57, "Vzz_1e21_V_per_m2": -18.9, "asymmetry": 0, "Vzz_axis": "along c"}}}, "ground_state": {"method": "r²SCAN", "program": "dft", "energy_above_hull_meV_per_atom": 17, "magnetic_order": "none"}, "notes_on_the_results": {"notes": ["By Löwdin's projections, Sn's valence shell holds 1.45 s and 3.02 p electrons, of which the p orbital along the axis of Vzz holds 1.20 electrons, and the two across it 0.91 each on average. These counts move charge from anions to cations, so they compare only between sites with like neighbours, and to about 0.03 electron. In our tests such counts followed large changes of a gradient, but not always those of about 10%. In a few test crystals an s electron was worth about +3.6 mm/s of shift, and a p electron −0.4."]}, "run_times": {"this_property": ["r²SCAN single point with electric field gradients (10 atoms, 1,960 k-points): 23 s on 16 vCPUs (AMD EPYC).", "r²SCAN single point with electric field gradients (10 atoms, 800 k-points): 32 s on 4 vCPUs (AMD EPYC).", "r²SCAN single point (10 atoms, 384 k-points): 30 s on 4 vCPUs (AMD EPYC).", "Together these used 10 vCPU-minutes."]}}